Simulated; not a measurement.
{"formula": "CeCuPH", "space_group": "P-3m1", "property": "electric field gradients and quadrupole couplings", "method": {"name": "r²SCAN", "program": "dft", "known_error": "In our tests on 74 crystals, none a known magnet or with a U, 83 quadrupole couplings lay typically 10% from the measured ones, but small ones can be far off, and in four salts with nearly degenerate d orbitals Fe's Mössbauer splittings were mostly 1.6 to 3 times too large."}, "notes": ["Spin–orbit coupling is left out, which can move the gradients at and beside Ce. In our tests it moved some heavy elements' by next to nothing, and Bi's in Bi₂Se₃ by over half.", "The gradients are those of the magnetic state, whose order, uneven filling of the orbitals or slight distortion can give a site a gradient or an asymmetry that the structure's symmetry forbids.", "Our tests had no ²H.", "The remaining notes are on the crystal's structure and ground state.", "r²SCAN leaves the 4f electron of trivalent Ce at the Fermi level, which can make an insulator a metal. A partly filled 4f shell has several states in r²SCAN, and a calculation can end in one that is up to 0.1 eV per atom above the lowest.", "r²SCAN can give a metal moments that are too large, or that the real one lacks, and can choose the wrong order."], "caution": "Some of these results are doubtful; see the notes after them.", "values": {"sites": null}, "structure": {"cell": {"a": 4.021, "c": 8.714}, "sites": [["Ce", "1a", 0, 0, 0], ["Ce", "1b", 0, 0, 0.5], ["Cu", "2d", "1/3", "2/3", 0.2432], ["P", "2d", "1/3", "2/3", 0.7142], ["H", "2d", "1/3", "2/3", 0.0514]], "relaxed_in": "r²SCAN", "starting_structure": "a calculated one, made by putting other elements into a structure from the Materials Project or the Crystallography Open Database and relaxing it with the learned potential PET-OMat"}, "ground_state": {"method": "r²SCAN", "program": "dft", "energy_above_hull_meV_per_atom": 0, "magnetic_order": "antiferromagnetic"}, "notes_on_the_results": {"notes": ["The gradients are for atoms at rest. Vzz is the tensor's principal value of largest size, in 10²¹ V/m², and η its asymmetry. C_Q is the size of eQVzz/h, for ⁶³Cu, which has spin 3/2 and Q = −220 mb (Stone, IAEA, INDC(NDS)-0833, 2021). A site's number counts its element's sites in the structure's order. None is given as a value, since a gradient at Cu didn't settle.", "The gradient at Cu didn't settle, since its Vzz of about −0.45 changes by 0.32 on a coarser mesh of k-points.", "Vzz at other sites: Ce1 +11.0, Ce2 +15.1, P −1.35, H +0.19. Vzz at Ce is unsure, since the f shell may be partly filled, and this calculation can't be relied on for which of its orbitals are filled.", "At another element's site that isn't called unsure, a coarser mesh of k-points may change the gradient by up to a quarter, or by 0.04 × 10²¹ V/m² where it is small."]}, "run_times": {"this_property": ["r²SCAN single point with electric field gradients, 2 runs (32 atoms, spin-polarised): 11 min (216 k-points) and 12 min (100 k-points) on 16 vCPUs (Intel Xeon)."]}}